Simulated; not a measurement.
{"material": "amorphous Si₃₆Al₂₈Sr₂₀B₁₆ oxide", "family": "silicate glasses and oxynitrides", "design": {"base": "Si", "second": "B", "second_percent": 16, "third": "Sr", "third_percent": 20, "fourth": "Al", "fourth_percent": 28, "nitrogen": 0}, "nominal_atomic_percent": {"Al": 10.85, "B": 6.2, "O": 61.24, "Si": 13.95, "Sr": 7.75}, "method": "The learned potential PET-MAD-S 1.6 cooled 6 melts of about 100 atoms (starting temperature 4100 to 4500 K) at 110 to 120 K/ps, with its pressure corrected to DFT's, to 45% of their starting temperature, and then to 300 K in a few ps. r²SCAN+rVV10 then relaxed each glass's atoms and volume at 0 K. Springs kept the hot anions from pairing. So fast a quench leaves more disorder than a real glass has, and the composition may really crystallise or unmix. VASP then calculated the cells in r²SCAN+rVV10 at one k-point, without spin. A cell counts as relaxed if no force is over 0.15 eV/Å. A learned potential proposes how the ions follow a strain or a field, and directions in which it slides are pinned. That can leave one cell's modulus a fifth too high. The moduli are Voigt's averages, an upper bound. Neighbours are counted within 1.32 times the cation's usual distance to its three nearest anions, and their means are over the cations. The mean bond length averages each kind of bond's median. The formation energy is from the elements' crystals and molecules, whose runs had their own cutoff and k-meshes, with no correction. The electrons' responses are plain r²SCAN's. The spectrum is of independent electrons on a finer mesh, with the empty bands raised by HSE06's shift. Tauc's line is fitted where α is 30,000 to 200,000 per cm, and no gap is given where it ends well below the cells' lowest transitions. The index is at 633 nm, from ε∞ in a finite field, with that spectrum's dispersion.", "check_against_measurements": {"summary": "Against measurements on dense films and bulk glasses of oxides and oxynitrides, this method's mean error, and its root-mean-square error in a change, were: density 1% low and 5% (45 cases); Young's modulus 18% low and 21% (29 cases); index 1% high and 3% (34 cases); dielectric constant κ 3% low and 37% (76 cases); Tauc gap 13% low and 23% (31 cases, and 1 with no value). Over amorphous materials of all sorts, they were 1% high and 2% for 50 bond lengths, and 1% high and 13% for 53 coordination numbers. No formation energy or thermal conductivity was compared.", "properties": {"density": {"bar": "met", "least_change_taken_as_resolved": "12%"}, "Young's modulus": {"bar": "missed, with an error in a change of 21% (23% among films), against a bar of 11% and 64% for predicting no change", "least_change_taken_as_resolved": "26%"}, "refractive index": {"bar": "missed, with an error in a change of 4.1% among films, against a bar of 3.5% and 19% for predicting no change", "least_change_taken_as_resolved": "7%"}, "dielectric constant κ": {"bar": "missed, with an error in a change of 37% (45% among films), against a bar of 15% and 90% for predicting no change", "least_change_taken_as_resolved": "57%"}, "Tauc gap": {"bar": "missed, with an error in a change of 23%, against a bar of 9% and 39% for predicting no change", "least_change_taken_as_resolved": "26%"}, "mean bond length": {"bar": "missed, with an error in a change of 2.7% among films, against a bar of 2% and 22% for predicting no change", "least_change_taken_as_resolved": "4%"}, "mean coordination number": {"bar": "missed, with an error in a change of 13% (15% among films), against a bar of 10% and 69% for predicting no change", "least_change_taken_as_resolved": "17%"}}}, "density_g_per_cm3": {"mean": 2.924, "standard_error": 0.052, "cells": 6}, "youngs_modulus_gpa": {"mean": 68.08, "standard_error": 2.884, "cells": 6}, "refractive_index": {"mean": 1.569, "standard_error": 0.013, "cells": 4}, "static_dielectric_constant": {"mean": 6.926, "standard_error": 0.331, "cells": 4}, "tauc_gap_ev": {"mean": 6.445, "standard_error": 0.064, "cells": 4}, "mean_coordination": {"mean": 4.515, "standard_error": 0.046, "cells": 6}, "mean_bond_length_angstrom": {"mean": 1.945, "standard_error": 0.01, "cells": 6}, "formation_energy_ev_per_atom": {"mean": -3.085, "standard_error": 0.005, "cells": 6}, "reuss_lower_bound_on_youngs_modulus_gpa": 61.162, "neighbours": {"Al": {"O": {"number": 4.154, "median_distance_angstrom": 1.763}}, "B": {"O": {"number": 3.081, "median_distance_angstrom": 1.381}}, "O": {"Al": {"number": 0.734, "median_distance_angstrom": 1.763}, "B": {"number": 0.31, "median_distance_angstrom": 1.381}, "Si": {"number": 0.916, "median_distance_angstrom": 1.625}, "Sr": {"number": 0.899, "median_distance_angstrom": 2.615}}, "Si": {"O": {"number": 4.012, "median_distance_angstrom": 1.625}}, "Sr": {"O": {"number": 7.043, "median_distance_angstrom": 2.615}}}, "spectrum": {"note": "Near and below the gap it includes the defect states that so fast a quench leaves.", "photon_energy_ev": [5.4, 5.9, 6.4, 6.9, 7.4, 7.9, 8.4, 8.9, 9.4], "epsilon_2": [0.003, 0.007, 0.027, 0.083, 0.19, 0.366, 0.618, 0.967, 1.366]}, "notes_on_the_results": {"remarks": ["HSE06's highest filled and lowest empty levels at Γ, which may be a defect's, lie 5.96, 4.51, 5.70, 5.58 eV apart in the cells. It puts the six levels on each side of the gap 1.12 eV further apart, on average, than r²SCAN does.", "Tauc's line is fitted to the cells' mean r²SCAN spectrum of independent electrons, raised by that much, where α is 30,000 to 200,000 cm⁻¹. α first reaches 10,000 cm⁻¹ at 6.70 eV and 100,000 cm⁻¹ at 8.15 eV.", "The cells' own indices are 1.583, 1.554, 1.540, 1.597, and those cells' mean density is 2.908 g/cm³."]}, "run_times": ["melt and quench on the learned potential PET-MAD-S 1.6 (with VASP's single points, to correct its pressure), 6 runs (98 to 103 atoms): 2,987 to 7,414 s each on 4 vCPUs (AMD EPYC, Intel Xeon).", "r²SCAN+rVV10 relaxation in VASP, 6 runs (98 to 103 atoms): 221 to 1,340 s each on 16 vCPUs (AMD EPYC, Intel Xeon).", "r²SCAN response to a field in VASP, 4 runs (98 to 103 atoms): 639 to 2,129 s each on 16 vCPUs (AMD EPYC, Intel Xeon).", "r²SCAN+rVV10 force constants in VASP, 4 runs (98 to 103 atoms): 621 to 1,193 s each on 16 vCPUs (AMD EPYC, Intel Xeon).", "r²SCAN+rVV10 elastic constants in VASP, 6 runs (98 to 103 atoms): 753 to 1,710 s each on 16 vCPUs (AMD EPYC, Intel Xeon).", "HSE06 levels in VASP, 4 runs (98 to 103 atoms): 121 to 258 s each on 16 vCPUs (AMD EPYC, Intel Xeon).", "r²SCAN optical spectrum in VASP, 4 runs (98 to 103 atoms): 548 to 666 s each on 16 vCPUs (AMD EPYC, Intel Xeon).", "r²SCAN response to a field in VASP (again, by damped steps, as the Born charges had missed their sum rule), 2 runs (101 to 103 atoms): 1,141 to 2,745 s each on 16 vCPUs (AMD EPYC, Intel Xeon)."]}